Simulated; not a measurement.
{"formula": "CaGa2As2", "space_group": "P6_3/mmc", "property": "dielectric response", "method": {"name": "r²SCAN perturbation theory, at 0 K", "program": "dft", "known_error": "In our tests against measurements, in r²SCAN, electronic permittivities of main-group and closed-shell compounds were typically 4% too high (65 crystals), and static ones under 20 were 4% off (85, mostly measured at room temperature)."}, "notes": ["The indices and the reflectance, at normal incidence, hold well below the gap and above the vibrations, and the polarisability is by Clausius and Mossotti's relation. A single permittivity is a mean over directions, and the single index and the reflectance follow from the mean electronic permittivity. The principal indices are listed lowest first, and the birefringence is their spread.", "Tensors have x along a and y in the plane of a and b, and a Born tensor is that of the atom at its site's listed position, with a row for each direction of the field.", "The listed frequencies are harmonic, at Γ and transverse, with each degenerate set given once. Stability away from Γ wasn't calculated."], "caution": "Some of these results are doubtful; see the notes after them.", "structure": {"cell": {"a": 3.975, "c": 16.729}, "sites": [["Ca", "2a", 0, 0, 0], ["Ga", "4f", "1/3", "2/3", 0.1769], ["As", "4f", "1/3", "2/3", 0.6153]], "relaxed_in": "r²SCAN", "starting_structure": "a guess, made by putting other elements into another crystal's structure, and relaxing or resizing it with learned potentials"}, "values": {"static_permittivity": 17.9, "electronic_permittivity": 11.9, "ionic_permittivity": 6.04, "refractive_index": 3.45, "principal_refractive_indices": [3.401, 3.401, 3.532], "birefringence": 0.13, "reflectance_below_the_gap": 0.303, "electronic_polarisability_Å3_per_formula_unit": 21.4, "static_permittivity_tensor": [[16.6, 0, 0], [0, 16.6, 0], [0, 0, 20.4]], "electronic_permittivity_tensor": [[11.6, 0, 0], [0, 11.6, 0], [0, 0, 12.5]], "born_charges_e": [{"site": "Ca", "mean": 2.75, "tensor": [[2.18, 0, 0], [0, 2.18, 0], [0, 0, 3.9]]}, {"site": "Ga", "mean": 1.74, "tensor": [[2.09, 0, 0], [0, 2.09, 0], [0, 0, 1.05]]}, {"site": "As", "mean": -3.12, "tensor": [[-3.18, 0, 0], [0, -3.18, 0], [0, 0, -2.99]]}], "infrared_active_frequencies_cm-1": [141, 185, 210, 217], "permittivity_that_each_adds": [0.43, 2.42, 0.24, 2.95], "other_optical_frequencies_cm-1": [50, 57, 76, 83, 110, 140, 151, 209, 211, 214, 215, 244, 279, 280], "highest_polar_longitudinal_frequency_cm-1": 256}, "ground_state": {"method": "r²SCAN", "program": "dft", "energy_above_hull_meV_per_atom": 0, "magnetic_order": "none"}, "notes_on_the_results": {"notes": ["The k-mesh may be coarse for the vibrations. It wasn't refined further, since a small error in their forces would change the static permittivity by under 4%.", "The least direct gap is only 0.44 eV in r²SCAN, whose gaps are usually too narrow, so the electronic permittivity and the figures that grow with it may be too large. In our tests r²SCAN's ε∞ was 7% above measurement in GaAs, but 29% in Cu₂O, whose band edge has d states.", "Of the 6.04 that the ions add to the mean permittivity, 2.95 comes from the vibration at 217 cm⁻¹ (kinetic energy 54% As and 38% Ga) and 2.42 from that at 185 cm⁻¹ (51% As, 29% Ca and 21% Ga). The lowest vibration that adds 0.1 or more is at 141 cm⁻¹ (80% Ca and 19% Ga), and adds 0.43. The polar vibrations' mean frequency, weighted by what each adds and taken over inverse squares, is 194 cm⁻¹.", "The lowest optical vibration's kinetic energy is 44% As, 41% Ga and 15% Ca, and the highest one's 91% Ga.", "With so narrow a gap the electronic permittivity can be far off.", "The structure's symmetry forbids piezoelectricity.", "The remaining notes are on the crystal's structure and ground state.", "In r²SCAN, a gap as narrow as this crystal's is often half the real one, or less."]}, "run_times": {"this_property": ["r²SCAN DFPT Γ-point phonons, permittivity and Born charges with their ground state (10 atoms, 300 k-points, further k-points of its own for the field's response): 2.2 min on 16 vCPUs (Intel Xeon)."]}}